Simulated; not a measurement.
{"material": "amorphous Mg₃₈Al₃₁Si₂₀Na₁₁ oxide", "nominal_atomic_percent": {"Al": 13.48, "Mg": 16.52, "Na": 4.78, "O": 56.52, "Si": 8.7}, "how_its_cells_were_made": "The learned potential PET-MAD-S 1.6 cooled 6 melts of about 99 atoms (starting temperature 3600 to 4100 K) at 79 to 91 K/ps, with its pressure corrected to DFT's, to 45% of their starting temperature, and then to 300 K in a few ps. VASP, in r²SCAN+rVV10 without spin, then relaxed each glass's atoms and volume at 0 K. Springs kept the hot anions from pairing. So fast a quench leaves more disorder than a real glass has, and the composition may really crystallise or unmix.", "cell": "Number 5 of 6. One cell's values scatter about the glass's.", "atoms_in_the_cell": {"Al": 13, "Mg": 16, "Na": 5, "O": 54, "Si": 8}, "structure": {"method": "A learned potential's quench, last relaxed in r²SCAN+rVV10 by our DFT code.", "cubic_cell_side_angstrom": 10.404, "positions_angstrom": {"Al": [[0.65, 0.8, 5.86], [0.69, 3.69, 6.63], [0.01, 6.09, 8.5], [7.64, 8.08, 7.86], [0.23, 0.53, 0.59], [2.71, 8.52, 6.59], [5.79, 5.71, 8.6], [4.82, 8.51, 8.67], [1.94, 5.84, 4.81], [8.24, 5.32, 6.38], [8.48, 2.29, 6.26], [4.07, 9.26, 0.99], [1.83, 8.74, 9.36]], "Mg": [[7.09, 2.81, 8.71], [10.39, 7.99, 6.36], [1.69, 1.58, 8.9], [9.66, 3.03, 9.05], [3.17, 2.69, 5.21], [5.42, 7.42, 6.2], [9.04, 10.16, 8.75], [8.56, 8.55, 0.94], [9.31, 2.85, 1.44], [5.8, 7.16, 1.21], [2.69, 7.13, 2.05], [7.9, 5.12, 0.46], [9.5, 4.24, 3.76], [8.36, 9.65, 5.04], [5.38, 9.22, 3.88], [2.57, 9.72, 4.25]], "Na": [[2.26, 3.7, 0.73], [3.09, 5.31, 7.48], [5.73, 3.67, 6.06], [6.53, 0.76, 0.41], [5.45, 0.49, 6.61]], "O": [[5.78, 5.78, 3.11], [4.78, 5.72, 5.59], [3.19, 9.14, 8.22], [6.27, 5.88, 10.25], [4.28, 0.55, 1.14], [7.51, 7.3, 2.22], [0.54, 4.4, 8.24], [0.48, 3.04, 2.78], [9.55, 6.3, 7.0], [8.65, 1.62, 8.0], [3.16, 2.67, 9.36], [9.66, 8.35, 4.42], [4.49, 8.22, 2.34], [9.61, 6.01, 10.07], [1.02, 2.0, 7.1], [4.14, 0.41, 3.78], [2.58, 8.49, 0.49], [7.02, 6.4, 7.4], [3.16, 5.81, 3.52], [10.11, 7.49, 1.83], [5.62, 1.56, 8.83], [4.02, 2.24, 6.87], [2.98, 2.34, 2.46], [0.38, 2.2, 0.0], [1.69, 8.23, 3.36], [8.79, 9.05, 6.95], [7.69, 3.83, 7.14], [0.4, 6.03, 3.93], [7.09, 0.01, 3.67], [0.96, 7.54, 8.51], [6.64, 7.88, 4.67], [1.93, 7.02, 6.1], [5.84, 2.0, 2.58], [6.96, 2.0, 5.27], [4.03, 8.81, 5.49], [5.33, 8.72, 10.31], [5.21, 4.07, 8.35], [1.99, 4.28, 5.65], [1.1, 0.48, 2.11], [6.07, 8.89, 7.52], [9.39, 0.92, 5.45], [8.97, 0.07, 0.6], [8.15, 3.33, 10.25], [0.85, 10.22, 9.45], [1.39, 9.62, 6.09], [4.51, 6.84, 8.2], [4.51, 3.6, 4.19], [1.72, 1.35, 4.51], [1.53, 5.78, 1.08], [9.62, 3.68, 5.68], [8.28, 2.57, 3.07], [7.98, 5.61, 4.58], [9.34, 4.92, 1.85], [8.19, 8.44, 9.45]], "Si": [[4.44, 2.58, 8.4], [7.09, 6.67, 3.68], [4.57, 5.18, 4.09], [4.33, 1.4, 2.51], [7.08, 1.66, 3.66], [0.22, 7.6, 3.43], [10.37, 5.97, 1.13], [1.47, 1.83, 2.93]]}}, "density": {"method": "The volume that VASP's r²SCAN+rVV10 gave after the learned potential's quench.", "known_error": "It was 4% from the measured density (root mean square) in 45 oxide glasses and dense films.", "g_per_cm3": 2.87}, "thermal_conductivity": {"method": "Calculated by the harmonic theory of Allen and Feldman, in r²SCAN+rVV10 without spin, by our plane-wave PAW DFT code. That relaxed the cell's atoms again at its volume, to 0.003 eV/Å, and found its force constants by perturbation theory, at 500 eV and Γ. They were interpolated to 4×4×4 wavevectors, with the long-ranged forces of the Born charges. A mode's diffusivity sums its couplings to the others by the heat flux, and we gave that sum's delta function a Gaussian's standard deviation of 1.4 meV, which is four spacings of the lower half of the modes. The modes have Bose–Einstein statistics, and the structure is frozen at every temperature. Anharmonicity, the long free paths of sound waves, any electrons' heat and a film's interfaces are left out.", "known_error": "It usually reads low, and it failed its check on films. For about 55 bulk oxide glasses at room temperature, it gave a median 0.8 of the measured value, and 0.65 to 1.1 for eight in ten. About a quarter of those were measured as diffusivities, which we multiplied by our own heat capacities. For 19 oxide and nitride films the median was 0.8 too, but that range was 0.5 to 1.6, and it predicted the changes between one laboratory's films no better than assuming none. In–Zn and In–Ga–Zn oxides read 0.45 to 0.75, and no oxide of Hf or Zr could be checked. Other temperatures are nearly unchecked, and the cold values can be much lower still, as Si₃N₄'s was at 100 K.", "at_300_k_w_per_m_k": 1.18, "along_x_y_and_z_at_300_k_w_per_m_k": [1.23, 1.12, 1.19], "by_temperature_w_per_m_k": {"100 K": 0.527, "150 K": 0.787, "200 K": 0.968, "250 K": 1.09, "300 K": 1.18, "400 K": 1.29, "500 K": 1.35, "600 K": 1.39}}, "dielectric_response": {"method": "Perturbation theory in r²SCAN+rVV10 by our DFT code, on a shifted 2×2×2 mesh, with the ions' part from the harmonic modes at Γ. One soft mode can dominate that part in a cell.", "known_error": "These weren't themselves checked against measurements. In 356 oxide cells both constants were a median 2% above those of a method in VASP, whose static constant erred by about 25% against measured oxides. That one was 1.6 to 1.8 times too high for five of nine films with much La or Zr, and only 0.4 to 0.6 of the four highest measured constants, those of Nb₂O₅, SrTa₂O₆, LaLuO₃ and a bismuth borate.", "electronic_dielectric_constant": 2.63, "static_dielectric_constant": 8.11, "mean_born_charges_e": {"Al": 2.56, "Mg": 1.98, "Na": 1.08, "O": -1.75, "Si": 2.98}}, "run_times": ["r²SCAN+rVV10 relaxation, perturbation theory with a field and Allen–Feldman sums in our DFT code (96 atoms): 372 s on 16 vCPUs (AMD EPYC)."]}